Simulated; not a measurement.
{"formula": "Na3AlH6", "space_group": "P2_1/c", "property": "band gap under pressure", "method": {"name": "r²SCAN, from cells of slightly less and more volume with the shape and atoms relaxed, at 0 K", "program": "dft", "known_error": "In our tests of r²SCAN on nine mostly stiff crystals without moments, the gap's dE/d ln V was on average 1.0 eV from the measured one and its dE/dP 7 meV per GPa, though a soft crystal's error per GPa can be many times that."}, "notes": ["The remaining notes are on the crystal's structure and ground state.", "The gap in r²SCAN is typically 20 to 30% too narrow, by our tests."], "values": {"gap_slope_with_pressure_meV_per_GPa": 136, "gap_slope_with_log_volume_eV": -4.51, "least_direct_gap_slope_with_log_volume_eV": -4.51, "hydrostatic_bulk_modulus_GPa": 33.2}, "structure": {"cell": {"a": 5.312, "b": 5.503, "c": 9.297, "beta": 124.8}, "sites": [["Na", "2a", 0, 0, 0], ["Na", "4e", 0.2581, 0.0482, 0.7474], ["Al", "2d", 0.5, 0, 0.5], ["H", "4e", 0.1841, 0.045, 0.283], ["H", "4e", 0.2732, 0.6699, 0.0443], ["H", "4e", 0.3994, 0.2327, 0.0612]], "relaxed_in": "r²SCAN", "starting_structure": "a measured one, of the deuterated compound, from the Crystallography Open Database"}, "ground_state": {"method": "r²SCAN", "program": "dft", "energy_above_hull_meV_per_atom": 0, "band_gap_eV": 3.54, "magnetic_order": "none"}, "notes_on_the_results": {"notes": ["With 2% less and more volume (steps of 0.02 in ln V), and the shape and atoms relaxed, the pressure changes by +0.69 and −0.64 GPa, which is a bulk modulus of 33.2 GPa. Each 1% of volume changes a by 0.32%, b by 0.31% and c by 0.34%, and the angles too.", "The r²SCAN gap changes by +91 meV when squeezed and by −89 meV when stretched, so dE/d ln V is −4.51 eV and dE/dP is 136.0 meV per GPa.", "The gap stays direct, so the least direct gap has nearly the same slope."]}, "run_times": {"this_property": ["r²SCAN relaxation in a fixed cell, 7 runs (20 atoms, 200 k-points): from 8 s (1 step) to 17 s (3 steps) on 16 vCPUs (AMD EPYC), summing to 96 s.", "r²SCAN single point with band energies, 3 runs (20 atoms): from 5 s (36 k-points, bands at 74 k-points) to 10 s (48 k-points, bands at 74 k-points) on 16 vCPUs (AMD EPYC), summing to 21 s.", "Together these used 31 vCPU-minutes."]}}